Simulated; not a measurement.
{"formula": "Sn2SiS4", "space_group": "P2_1/c", "property": "effective masses", "method": {"name": "r²SCAN+rVV10 without spin–orbit coupling or phonons, as the bare bands' conductivity masses, averaged over each edge's carriers at 300 K", "program": "The DFT code and BoltzTraP2 26.3.1", "known_error": "In our tests against HSE06 with spin–orbit coupling, r²SCAN's mean masses were 8% off for the electrons of 12 semiconductors and 13% off for the holes of nine, which were mostly too light."}, "notes": ["A carrier's mass is the harmonic mean over directions.", "The distance to the next band is the least at one k-point, among the states within 0.1 eV of the edge.", "Spin–orbit coupling on its heavy atoms can change the masses markedly.", "Coordinates of k are in the reciprocal axes of the conventional cell.", "The remaining notes are on the crystal's structure and ground state.", "The gap in r²SCAN+rVV10 is typically 20 to 30% too narrow, by our tests."], "structure": {"cell": {"a": 8.238, "b": 8.309, "c": 11.225, "beta": 117.19}, "sites": [["Sn", "4e", 0.0059, 0.2409, 0.3932], ["Sn", "4e", 0.4503, 0.1519, 0.6955], ["Si", "4e", 0.2946, 0.7152, 0.48], ["S", "4e", 0.0652, 0.6313, 0.9139], ["S", "4e", 0.2469, 0.5364, 0.599], ["S", "4e", 0.3037, 0.6199, 0.3058], ["S", "4e", 0.4516, 0.1792, 0.3961]], "relaxed_in": "r²SCAN+rVV10", "starting_structure": "a calculated one from the Materials Project"}, "values": {"electron_mass_mₑ": 0.78, "electron_masses_by_direction_mₑ": {"at 31° from the normal to the bc plane": 0.44, "along b": 1.3, "at 31° from c": 1.3}, "electron_density_of_states_mass_mₑ": 2.1, "effective_density_of_conduction_states_at_300_K_per_cm3": 7.9e+19, "conduction_bottom_at": "near k = (0.41, 0.39, 0.14)", "distance_to_the_next_conduction_band_eV": 0.0, "hole_mass_mₑ": 1.5, "hole_masses_by_direction_mₑ": {"at 27° from c": 1.1, "at 27° from the normal to the bc plane": 1.6, "along b": 2.5}, "hole_density_of_states_mass_mₑ": 2.3, "effective_density_of_valence_states_at_300_K_per_cm3": 8.9e+19, "valence_top_at": "near k = (0.56, 0.06, −0.17)", "distance_to_the_next_valence_band_eV": 0.01}, "ground_state": {"method": "r²SCAN+rVV10", "program": "dft", "energy_above_hull_meV_per_atom": 6, "magnetic_order": "none"}, "run_times": {"this_property": ["r²SCAN+rVV10 single point with band energies, 7 runs (28 atoms, 18 k-points): from 8 s (bands at 2 k-points) to 74 s (bands at 320 k-points) on 16 vCPUs (AMD EPYC), summing to 4.7 min.", "BoltzTraP2, band interpolation and Boltzmann transport (28 atoms, 9 bands, 688 irreducible k-points): 14 s on 4 vCPUs (AMD EPYC).", "Together these used 77 vCPU-minutes."]}}